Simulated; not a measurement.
{"formula": "Na6UMo4O18", "space_group": "P-1", "property": "relaxed structure and formation energy", "method": {"name": "r²SCAN", "program": "dft", "known_error": "On compounds of Pa to Cm in our tests, with or without rVV10, it missed over 50 measured formation enthalpies by 0.07 to 0.08 eV per atom and 147 volumes by 2.2% on average. Its competing phases and elements may have used any of our builds. Put on one zero, their energies agreed within 0.13 meV per atom in nine of ten, but about one magnetic run in fifty ended in another state."}, "notes": ["The values with spin–orbit coupling rest on a further run, with no atom moved. All the others leave it out. With Pa to Cm we haven't tested the coupling's effect on the formation energy against measurement, and it can differ much between functionals and between programs.", "The hull is built from a list of measured and predicted phases of these elements, in the same method. Most of those were relaxed by a learned potential and then loosely by DFT, which in a few left the potential's cell as it was.", "In our tests the cohesive energies of 22 transition metals missed by 0.4 eV per atom on average, and a compound carries its elements' errors in proportion.", "In our tests the cohesive energies of Th to Cm missed by up to 1 eV per atom.", "A label such as Na1 counts that element's sites, in the structure's order.", "The formation energy is relative to bcc Na, α-U, bcc Mo and O₂ molecules.", "Our list of phases has no other structure of this formula, so none was compared.", "Uranium has no stable isotope, so this crystal is radioactive.", "Where empty 5f levels set the gap, that in r²SCAN can be far narrower than a hybrid functional's, and we haven't tested it against measurement.", "With spin–orbit coupling a gap in r²SCAN is usually too narrow, so it needn't be nearer the real one than the gap without."], "caution": "Some of these results are doubtful; see the notes after them.", "structure": {"cell": {"a": 7.014, "b": 9.679, "c": 13.458, "alpha": 73.22, "beta": 87.42, "gamma": 84.43}, "sites": [["Na", "2i", 0.033, 0.0825, 0.1173], ["Na", "2i", 0.1771, 0.5238, 0.5786], ["Na", "2i", 0.2419, 0.1658, 0.3369], ["Na", "2i", 0.2686, 0.708, 0.7804], ["Na", "2i", 0.3943, 0.7514, 0.0595], ["Na", "2i", 0.4702, 0.809, 0.4562], ["U", "2i", 0.0692, 0.3202, 0.8306], ["Mo", "2i", 0.0434, 0.1458, 0.5959], ["Mo", "2i", 0.2456, 0.4086, 0.0696], ["Mo", "2i", 0.3523, 0.5029, 0.3471], ["Mo", "2i", 0.4604, 0.0131, 0.828], ["O", "2i", -0.0124, 0.1492, 0.9079], ["O", "2i", -0.0009, 0.977, 0.6817], ["O", "2i", 0.082, 0.2649, 0.6745], ["O", "2i", 0.1224, 0.2877, 0.1685], ["O", "2i", 0.1546, 0.7796, 0.4832], ["O", "2i", 0.1239, 0.588, 0.0431], ["O", "2i", 0.143, 0.4964, 0.7565], ["O", "2i", 0.1619, 0.4505, 0.4339], ["O", "2i", 0.2492, 0.6117, 0.2243], ["O", "2i", 0.2678, 0.3418, 0.9581], ["O", "2i", 0.2416, 0.121, 0.5164], ["O", "2i", 0.2961, 0.8811, 0.8787], ["O", "2i", 0.3461, 0.0227, 0.0887], ["O", "2i", 0.3618, 0.1937, 0.8229], ["O", "2i", 0.4629, -0.0045, 0.2962], ["O", "2i", 0.5015, 0.6024, 0.3952], ["O", "2i", 0.477, 0.4087, 0.1092], ["O", "2i", 0.5175, 0.6596, 0.6605]], "relaxed_in": "r²SCAN", "before_relaxation": {"source": "a measured one from the Crystallography Open Database", "space_group": "P-1", "cell": {"a": 7.096, "b": 9.566, "c": 13.415, "alpha": 73.69, "beta": 86.62, "gamma": 82.94}, "sites": [["Na", "2i", 0.0239, 0.0886, 0.1129], ["Na", "2i", 0.1878, 0.5335, 0.5725], ["Na", "2i", 0.208, 0.1824, 0.3395], ["Na", "2i", 0.273, 0.7085, 0.7798], ["Na", "2i", 0.3959, 0.7488, 0.0616], ["Na", "2i", 0.4274, 0.8404, 0.4682], ["U", "2i", 0.0731, 0.3168, 0.8269], ["Mo", "2i", 0.0737, 0.128, 0.5952], ["Mo", "2i", 0.2381, 0.4094, 0.067], ["Mo", "2i", 0.3436, 0.5126, 0.3499], ["Mo", "2i", 0.4726, 0.0098, 0.8255], ["O", "2i", 0.0025, 0.1443, 0.9051], ["O", "2i", 0.0344, 0.9573, 0.6836], ["O", "2i", 0.0887, 0.2551, 0.6706], ["O", "2i", 0.1133, 0.2919, 0.1647], ["O", "2i", 0.1138, 0.8069, 0.4905], ["O", "2i", 0.1169, 0.5919, 0.0429], ["O", "2i", 0.135, 0.4946, 0.7517], ["O", "2i", 0.1589, 0.4374, 0.4301], ["O", "2i", 0.243, 0.6187, 0.227], ["O", "2i", 0.2681, 0.3459, 0.9537], ["O", "2i", 0.2779, 0.1018, 0.5199], ["O", "2i", 0.3082, 0.8835, 0.88], ["O", "2i", 0.3398, 0.0212, 0.0901], ["O", "2i", 0.3695, 0.1949, 0.8124], ["O", "2i", 0.4437, 0.0125, 0.2943], ["O", "2i", 0.4496, 0.6231, 0.4081], ["O", "2i", 0.4636, 0.4067, 0.1101], ["O", "2i", 0.4914, 0.6351, 0.6584]]}}, "values": {"formation_energy_eV_per_atom": -2.358, "energy_above_hull_meV_per_atom": 15, "cohesive_energy_eV_per_atom": 5.31, "band_gap_eV": 2.67, "gap_is_direct": true, "least_direct_gap_eV": 2.67, "density_g_per_cm3": 4.0, "volume_Å3_per_atom": 15.01, "magnetic_order": "none", "formation_energy_with_spin_orbit_eV_per_atom": -2.362, "band_gap_with_spin_orbit_eV": 2.46, "least_direct_gap_with_spin_orbit_eV": 2.46, "dimensions_of_bonding": 3, "is_polar": false, "nearest_neighbours_Å": {"Mo–O": 1.73, "U–O": 1.81, "Na–O": 2.26}, "neighbours": {"Na1": "6 O at 2.26 to 2.73 Å", "Na2": "8 O (6 at 2.27 to 2.60 and 2 at 3.21 to 3.26 Å) [2 more O at 3.86 to 3.97 Å]", "Na3": "5 O at 2.32 to 2.51 Å", "Na4": "6 O (4 at 2.35 to 2.44 and 2 at 2.80 to 3.06 Å) [2 more O at 3.47 to 3.52 Å]", "Na5": "10 O at 2.47 to 3.19 Å", "Na6": "5 O (4 at 2.26 to 2.38 and 1 at 2.73 Å) [distorted NaO₅ square pyramid]", "U": "7 O (2 at 1.81 to 1.82 and 5 at 2.30 to 2.44 Å, the nearest two 177° apart) [distorted UO₇ pentagonal bipyramid]", "Mo1, Mo2, Mo3 and Mo4": "4 O at 1.73 to 1.82 Å [MoO₄ tetrahedron, angles 105 to 114°]", "O1": "1 U at 1.81 Å and 3 Na (1 at 2.38, 1 at 2.73 and 1 at 2.82 Å)", "O2 and O4": "1 Mo at 1.75 to 1.76 Å and 3 Na (2 at 2.35 to 2.60 and 1 at 2.80 to 3.06 Å)", "O3, O6, O9, O10 and O14": "1 Mo at 1.79 to 1.82 Å, 1 U at 2.30 to 2.44 Å and 1 Na at 2.47 to 2.64 Å", "O5, O8, O11, O15 and O16": "1 Mo at 1.75 to 1.76 Å and 2 Na at 2.26 to 2.45 Å", "O7": "1 U at 1.82 Å and 2 Na at 2.33 and 2.41 Å", "O12": "1 Mo at 1.77 Å and 3 Na (1 at 2.30, 1 at 2.44 and 1 at 2.49 Å)", "O13": "1 Mo at 1.74 Å and 3 Na (1 at 2.26, 1 at 2.75 and 1 at 3.16 Å)", "O17": "1 Mo at 1.73 Å and 3 Na (1 at 2.35, 1 at 3.15 and 1 at 3.19 Å)", "O18": "1 Mo at 1.77 Å and 4 Na (3 at 2.43 to 2.73 and 1 at 3.21 Å)"}, "shortest_distances_of_other_pairs_Å": {"Na–Na": 3.32, "Na–Mo": 3.33, "Na–U": 3.49, "U–Mo": 3.77, "Mo–Mo": 4.0}, "lowest_mixture_of_other_formulas": [{"formula": "Na6U2Mo4O21", "space_group": "P-1", "share_of_atoms": 0.569, "formation_energy_eV_per_atom": -2.485, "structure_is_from": "the Materials Project"}, {"formula": "Na2MoO4", "space_group": "Fd-3m", "share_of_atoms": 0.241, "formation_energy_eV_per_atom": -2.239, "structure_is_from": "the Materials Project"}, {"formula": "Na2Mo2O7", "space_group": "Cmce", "share_of_atoms": 0.19, "formation_energy_eV_per_atom": -2.205, "structure_is_from": "the Materials Project"}], "energy_above_that_mixture_meV_per_atom": 15}, "measured": ["Measured at an unlisted temperature: a = 7.096 Å, b = 9.566 Å, c = 13.415 Å, α = 73.69°, β = 86.62° and γ = 82.94° (Krivovichev and Burns, The Canadian Mineralogist, 2001; COD 9004621). The relaxed volume is 0.4% larger. In the measured cell, the relaxed fractional coordinates put the farthest atom 0.46 Å from its measured place. One Na atom's 5 nearest O in the measured crystal lie at a mean of 2.49 Å, and in the relaxed one the same atoms lie at a mean of 2.38 Å. Either the calculation or the measurement may be at fault, since published coordinates are often much less sure than the cell.", "Measured: volume 14.95 Å³/atom (diffraction)."], "notes_on_the_results": {"notes": ["DFT reaches this structure both by itself and after a learned potential has taken the relaxation's first steps. No distortion of lower symmetry was looked for, except any that an order of spins or orbitals brings, so the crystal may be unstable against one.", "The crystal's relaxation moved far from the starting structure.", "Through its 5 to 10 O, each Na shares faces with 0 to 1 Na and 0 to 1 U, edges with 1 to 5 Na, 0 to 1 U and 0 to 4 Mo, and corners with 1 to 3 Na, 0 to 2 U and 1 to 5 Mo. Through its 7 O, U shares a face with 1 Na, edges with 2 Na, and corners with 3 Na and 5 Mo. Through its 4 O, each Mo shares edges with 0 to 2 Na, and corners with 4 to 8 Na and 1 to 2 U.", "No moments survive from a start with parallel spins.", "The band gap is direct, at a point near k = (0.36, 0.25, 0.38). The conduction bands are as low at the zone-boundary point k = (0.5, 0, 0), to within 0.01 eV. Here k is in the reciprocal axes of the conventional cell.", "Its band edges weren't searched for again with spin–orbit coupling, so its gap with that may be too wide."]}, "run_times": {"relaxation_and_ground_state": ["The learned potential PET-OMat, first guess at the structure, which DFT may not use (58 atoms): 24 s on 4 vCPUs (AMD EPYC).", "r²SCAN single point, 2 runs (58 atoms): 16 s (12 k-points, spin-polarised) and 38 s (60 k-points) on 16 vCPUs (AMD EPYC).", "r²SCAN single point (58 atoms, 18 k-points, spin-polarised): 4 s on one H100 GPU.", "r²SCAN single point (58 atoms, 8 k-points): 63 s on 4 vCPUs (Intel Xeon Platinum 8175M).", "r²SCAN relaxation, 2 runs (58 atoms): 5.6 min (12 k-points, 14 steps) and 9.2 min (18 k-points, 19 steps) on 16 vCPUs.", "r²SCAN relaxation (58 atoms, 8 k-points, 5 steps): 7.0 min on 4 vCPUs (Intel Xeon Platinum 8488C).", "r²SCAN single point with band energies, 2 runs (58 atoms, 18 k-points): 41 s (bands at 84 k-points) and 43 s (bands at 45 k-points) on 16 vCPUs (AMD EPYC).", "r²SCAN+SOC single point with band energies (58 atoms, 8 k-points, bands at 14 k-points): 79 s on 16 vCPUs (Intel Xeon).", "Together these used 5.5 vCPU-hours and 4 s of an H100."]}}